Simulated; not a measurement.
{"formula": "CsLiPbBr4", "space_group": "P2_1/m", "property": "electric field gradients and quadrupole couplings", "method": {"name": "r²SCAN+rVV10", "program": "dft", "known_error": "In our tests on 74 crystals, 83 quadrupole couplings of various elements lay typically 10% from the measured ones, and within 25% four times in five, though small ones can be far off."}, "notes": ["The gradients are for atoms at rest. Vzz is the tensor's principal value of largest size. A coupling is the size of eQVzz/h, for the isotope's tabulated quadrupole moment Q (Stone, IAEA, INDC(NDS)-0833, 2021). A site's number counts its element's sites in the structure's order.", "Spin–orbit coupling is left out, which can move the gradients at and beside Pb. In our tests it moved some heavy elements' by next to nothing, and Bi's in Bi₂Se₃ by over half.", "We haven't compared a gradient at Pb with measurement, so the known error doesn't cover it.", "The remaining notes are on the crystal's structure and ground state.", "Without spin–orbit coupling, the gap in r²SCAN+rVV10 of a halide of Tl or Pb is typically about 10% too narrow.", "With spin–orbit coupling a gap in r²SCAN+rVV10 is usually too narrow, so it needn't be nearer the real one than the gap without."], "caution": "Some of these results are doubtful; see the notes after them.", "values": {"sites": {"Cs": {"Vzz_1e21_V_per_m2": -5.19, "asymmetry": 0.54, "isotope": "133Cs", "quadrupole_coupling_size_MHz": 0.431, "highest_NQR_line_MHz": 0.089}, "Li": {"Vzz_1e21_V_per_m2": -0.027, "asymmetry": 0.22, "isotope": "7Li", "quadrupole_coupling_size_MHz": 0.026, "highest_NQR_line_MHz": 0.013}, "Pb": {"Vzz_1e21_V_per_m2": -14.3, "asymmetry": 0.99}, "Br1": {"Vzz_1e21_V_per_m2": 8.41, "asymmetry": 0.58, "Vzz_axis": "at 76° to its shortest bond (to Li)", "isotope": "79Br", "quadrupole_coupling_size_MHz": 62.8, "highest_NQR_line_MHz": 33.1}, "Br2": {"Vzz_1e21_V_per_m2": 9.37, "asymmetry": 0.15, "Vzz_axis": "at 82° to its shortest bond (to Li)", "isotope": "79Br", "quadrupole_coupling_size_MHz": 69.9, "highest_NQR_line_MHz": 35.1}, "Br3": {"Vzz_1e21_V_per_m2": -8.62, "asymmetry": 0.12, "Vzz_axis": "towards a neighbouring Li", "isotope": "79Br", "quadrupole_coupling_size_MHz": 64.3, "highest_NQR_line_MHz": 32.3}}}, "structure": {"cell": {"a": 6.832, "b": 7.347, "c": 9.822, "beta": 111.6}, "sites": [["Cs", "2e", 0.2438, 0.25, 0.4396], ["Li", "2e", 0.7087, 0.25, 0.8167], ["Pb", "2e", 0.2763, 0.25, 0.9517], ["Br", "2e", 0.9003, 0.25, 0.6506], ["Br", "2e", 0.9371, 0.25, 0.073], ["Br", "4f", 0.4644, 0.509, 0.7833]], "relaxed_in": "r²SCAN+rVV10", "starting_structure": "a calculated one from the Alexandria database"}, "ground_state": {"method": "r²SCAN+rVV10", "program": "dft", "energy_above_hull_meV_per_atom": 31, "magnetic_order": "none"}, "notes_on_the_results": {"notes": ["By Löwdin's projections, Br1's p orbital along the axis of Vzz holds 1.78 electrons, and the two across it 1.87 each on average; Br2's p orbital along the axis of Vzz holds 1.76 electrons, and the two across it 1.88 each on average; Br3's p orbital along the axis of Vzz holds 1.91 electrons, and the two across it 1.78 each on average. These counts move charge from anions to cations, so they compare only between sites with like neighbours, and to about 0.03 electron. In our tests an imbalance of under 0.2 electron followed the gradient poorly.", "Where the asymmetry is near 1, Vzz's sign and axis say little."]}, "run_times": {"this_property": ["r²SCAN+rVV10 single point with electric field gradients (14 atoms, 90 k-points): 13 s on 16 vCPUs (Intel Xeon).", "r²SCAN+rVV10 single point (14 atoms, 90 k-points): 10 s on 16 vCPUs (Intel Xeon).", "Together these used 6.1 vCPU-minutes."]}}